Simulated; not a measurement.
{"material": "amorphous SiO₂/largely crystalline HfO₂ with an oxide layer of 50% Hg and 50% Ta", "family": "dipole layers between amorphous silica and largely crystalline hafnia", "design": {"dopant": "Hg", "codopant": "Ta", "share": 50}, "added_cations_1e14_per_cm2": {"Hg": 3.63, "Ta": 3.63}, "method": "Learned potentials made this structure. NEP89 quenched the two films, and PET-MAD relaxed them, and then, with every mass set to 25 u, melted the middle of the stack at 5000 K, held it at 3200 K for 4.5 ps, cooled it to 1400 K in 9 ps and then to 100 K, and relaxed it. r²SCAN at 500 eV (PAW, Γ point, dipole correction) then relaxed it for up to 12 steps, towards 0.12 eV/Å. Atoms tagged 0 stayed where the potentials put them, and those tagged 2 moved as one body. The undoped stacks' and crystalline oxides' values were calculated beforehand in the DFT code, with the same PAW files. A threshold shift is the vacuum step of a blank, which is the same stack with a layer of HfO₂, less this stack's.", "check_against_measurements": "This method missed its check: for six elements, differences between mean shifts were 0.32 V off, where 0.25 was allowed and predicting no change gives 0.44. That supports a large change's direction, and not its size. The other quantities are unchecked. No measured shift was compared for Hg.", "limits": "There is no silicon channel, gate metal or fixed charge, and the layer was put at the interface by hand. The potentials have no explicit long-range electrostatics. PET-MAD's energies favour large dipoles more than r²SCAN's do, so it probably exaggerates differences between layers. The slab's free faces can set its gap. The melt's height is fixed by an assumed volume for each oxide, which the added thickness mostly repeats.", "note": "This is one small glass. Its step scatters from glass to glass by 0.6 to 1.2 V, depending on the layer, so only the mean of many is a prediction. A state's shares are as the DFT code divides it among the atoms, and another division would give other shares.", "zero_of_the_shifts": "The blank only adds HfO₂ to HfO₂, which should shift nothing, yet its vacuum step lies 0.26 ± 0.05 V from that of the stack with no layer, for an unknown cause. So the zero of these shifts is unsure by about that much, and those from the blank were mostly more negative than the measured ones.", "r2SCAN": {"vacuum_step_hafnia_less_silica_eV": -0.271, "slab_gap_eV": 0.38, "highest_filled_state_shares": {"Si": 0.0, "O": 0.93, "Hf": 0.05, "Ta": 0.0, "Hg": 0.02}, "lowest_empty_state_shares": {"Si": 0.01, "O": 0.44, "Hf": 0.02, "Ta": 0.01, "Hg": 0.53}, "threshold_shift_V": -0.976, "largest_force_left_eV_per_angstrom": 1.775, "dopants": {"Hg": {"effective_coordination_number": 3.03, "oxygen_bond_angstrom": 2.231, "share_of_its_oxygens_on_Si": 0.38, "share_of_its_oxygens_on_Hf": 0.62}, "Ta": {"effective_coordination_number": 5.03, "oxygen_bond_angstrom": 1.93, "share_of_its_oxygens_on_Si": 0.35, "share_of_its_oxygens_on_Hf": 0.6}}, "Si_O_Si_bridges": 41, "oxygens_on_one_Si": 14, "O_O_bonds": 0}, "structure_from_the_learned_potentials": {"cell_angstrom": [10.5, 10.5, 29.0], "elements": "Si O O O O O O Si O Si O O Si O Si Si O O O O O O O Si O Si Si Si O Si O O Si O Si O O O Si Si O O O O O O Si Si O O O O O O Si Si O O O O O Si Si O O O O Si O Si O Si Hf O O Hf O O Hf Hf Hf O O Hf O O Hf O O O O O O Hf Hf O O Hf O O O O O O O O Hf O O Hf O O Hf Hf O O Hf O O O O O O Hf O Hf O O O Hf O O O Hf Hf Hf Hf O O O O O Hf Hf O O O O O Ta O Hg O O O Hg Ta O O Ta Hg Ta O O Hg O", "tags": "1110101010101110100110010101011000111110100101100001110011010011010000012111122211122211212122121112111211122212212212112221211112122121212122221111111111111111111111", "positions_angstrom": [[8.556, 3.88, 11.863], [1.85, 4.618, 10.983], [0.95, 0.68, 16.115], [4.388, 4.452, 5.957], [1.448, 8.365, 9.461], [7.135, 4.186, 5.89], [2.904, 5.85, 14.94], [8.097, 5.47, 6.266], [7.584, 2.71, 12.373], [2.338, 1.19, 5.701], [6.242, 1.46, 9.665], [5.652, 2.505, 7.334], [5.727, 6.326, 8.942], [7.207, 6.77, 9.419], [8.845, 5.863, 14.323], [0.326, 8.301, 8.326], [7.54, 8.988, 10.716], [5.387, 7.601, 7.935], [7.51, 8.94, 6.868], [6.726, 0.137, 12.484], [3.121, 7.67, 12.05], [2.685, 3.723, 7.669], [7.8, 0.941, 7.459], [4.221, 5.056, 14.375], [9.202, 10.196, 5.313], [6.343, 1.72, 12.757], [0.176, 9.542, 5.644], [5.03, 9.293, 16.467], [9.549, 5.746, 5.565], [4.771, 1.25, 10.391], [10.064, 3.286, 11.59], [5.148, 8.707, 5.673], [6.307, 1.23, 8.106], [0.181, 9.492, 7.258], [0.634, 3.716, 10.429], [4.619, 5.638, 12.886], [10.339, 4.545, 9.287], [4.779, 6.36, 10.284], [8.896, 5.266, 9.418], [5.132, 10.328, 5.929], [8.676, 5.202, 12.836], [1.743, 5.409, 5.729], [5.978, 4.854, 8.171], [6.282, 8.568, 15.73], [0.517, 6.892, 7.536], [3.581, 1.764, 9.398], [4.552, 6.91, 11.866], [0.481, 6.482, 5.962], [0.49, 7.967, 5.176], [2.345, 2.781, 5.244], [3.814, 0.568, 5.384], [5.683, 8.053, 12.188], [9.311, 8.552, 8.92], [8.532, 7.396, 14.664], [2.765, 4.144, 6.099], [6.256, 7.944, 6.604], [7.976, 4.354, 10.407], [9.33, 6.587, 10.385], [8.501, 5.274, 7.841], [4.888, 10.116, 10.73], [6.557, 0.323, 5.266], [7.849, 10.387, 6.197], [6.195, 9.452, 11.527], [2.646, 0.786, 13.934], [1.267, 0.123, 5.072], [1.14, 2.433, 9.548], [5.297, 0.058, 7.555], [2.272, 2.344, 8.415], [1.971, 1.234, 7.285], [5.749, 4.013, 6.78], [7.004, 6.656, 5.986], [8.34, 7.827, 9.945], [9.961, 2.112, 23.493], [3.124, 2.031, 16.946], [7.161, 3.906, 20.296], [8.31, 5.557, 19.392], [10.013, 0.502, 19.259], [3.563, 3.86, 23.92], [2.121, 7.359, 22.398], [4.712, 5.609, 23.486], [6.862, 1.535, 16.115], [6.114, 5.524, 18.5], [1.12, 7.989, 15.025], [9.959, 5.611, 23.502], [5.961, 5.61, 21.901], [6.003, 0.359, 23.867], [0.383, 2.345, 19.827], [4.67, 3.013, 19.427], [8.812, 7.362, 23.928], [5.333, 0.362, 16.719], [8.815, 0.368, 23.928], [2.052, 1.117, 20.062], [8.812, 3.86, 23.923], [4.71, 9.106, 23.491], [3.493, 1.226, 18.755], [0.711, 9.104, 21.916], [9.917, 4.26, 19.883], [9.9, 3.843, 16.406], [2.628, 9.782, 18.256], [0.754, 3.862, 23.866], [7.33, 0.221, 20.391], [0.761, 5.221, 17.399], [1.882, 3.809, 20.27], [3.239, 9.108, 22.104], [5.062, 0.325, 19.51], [8.143, 10.395, 15.906], [1.077, 5.554, 19.528], [8.49, 2.112, 22.104], [0.755, 0.361, 23.866], [7.376, 7.361, 22.394], [7.637, 1.56, 18.096], [3.563, 7.359, 23.918], [9.962, 9.11, 23.503], [4.85, 5.15, 19.915], [8.489, 9.113, 22.117], [3.235, 5.61, 22.103], [1.684, 9.378, 16.467], [0.718, 2.11, 21.91], [1.875, 7.368, 20.303], [8.884, 2.23, 15.884], [0.709, 5.614, 21.914], [3.242, 2.108, 22.109], [6.004, 3.866, 23.866], [6.494, 1.948, 19.672], [3.564, 0.357, 23.922], [6.277, 8.956, 19.656], [4.779, 7.371, 20.149], [0.119, 2.542, 17.837], [7.601, 9.095, 18.164], [7.377, 0.362, 22.4], [1.981, 7.431, 17.357], [8.488, 5.612, 22.113], [6.003, 7.356, 23.862], [9.617, 0.732, 17.196], [7.374, 3.862, 22.394], [3.27, 7.837, 18.935], [4.71, 2.109, 23.499], [9.922, 6.809, 19.45], [5.964, 2.116, 21.916], [7.419, 7.321, 20.292], [0.753, 7.362, 23.876], [5.964, 9.105, 21.909], [2.125, 3.859, 22.393], [2.126, 0.358, 22.395], [10.357, 5.546, 14.942], [7.911, 6.713, 17.233], [3.227, 5.69, 18.911], [4.987, 8.545, 17.946], [10.051, 9.108, 16.976], [1.398, 6.364, 15.856], [3.747, 3.508, 14.471], [2.872, 9.447, 13.076], [1.026, 3.243, 15.198], [5.009, 2.015, 11.809], [6.095, 1.877, 14.305], [10.292, 10.275, 12.639], [2.504, 2.172, 15.202], [8.414, 4.379, 17.735], [5.4, 5.516, 15.391], [8.108, 8.459, 16.41], [9.974, 8.917, 19.664], [6.732, 5.051, 16.702], [6.123, 3.324, 16.78], [3.602, 9.141, 15.708], [1.703, 6.531, 10.313], [8.075, 4.768, 15.258]]}, "structure_after_r2SCAN": {"cell_angstrom": [10.5, 10.5, 29.0], "elements": "Si O O O O O O Si O Si O O Si O Si Si O O O O O O O Si O Si Si Si O Si O O Si O Si O O O Si Si O O O O O O Si Si O O O O O O Si Si O O O O O Si Si O O O O Si O Si O Si Hf O O Hf O O Hf Hf Hf O O Hf O O Hf O O O O O O Hf Hf O O Hf O O O O O O O O Hf O O Hf O O Hf Hf O O Hf O O O O O O Hf O Hf O O O Hf O O O Hf Hf Hf Hf O O O O O Hf Hf O O O O O Ta O Hg O O O Hg Ta O O Ta Hg Ta O O Hg O", "tags": "1110101010101110100110010101011000111110100101100001110011010011010000012111122211122211212122121112111211122212212212112221211112122121212122221111111111111111111111", "positions_angstrom": [[8.43, 3.667, 11.693], [1.739, 4.595, 11.099], [0.398, 0.394, 15.672], [4.388, 4.452, 5.957], [1.469, 8.335, 9.448], [7.135, 4.186, 5.89], [2.383, 5.641, 14.544], [8.097, 5.47, 6.266], [7.566, 2.411, 12.224], [2.338, 1.19, 5.701], [6.239, 1.37, 9.672], [5.652, 2.505, 7.334], [5.695, 6.316, 8.924], [7.096, 6.834, 9.5], [8.349, 5.643, 14.108], [0.326, 8.301, 8.326], [7.65, 8.91, 10.904], [5.387, 7.601, 7.935], [7.51, 8.94, 6.868], [6.554, -0.007, 12.589], [3.077, 7.579, 11.859], [2.685, 3.723, 7.669], [7.8, 0.941, 7.459], [3.74, 4.842, 14.15], [9.202, 10.196, 5.313], [6.2, 1.613, 12.638], [0.176, 9.542, 5.644], [4.512, 9.112, 16.152], [9.549, 5.746, 5.565], [4.741, 1.097, 10.302], [9.973, 3.152, 11.537], [5.148, 8.707, 5.673], [6.307, 1.23, 8.106], [0.181, 9.492, 7.258], [0.616, 3.644, 10.461], [4.388, 5.474, 12.778], [10.374, 4.448, 9.26], [4.68, 6.23, 10.2], [8.929, 5.129, 9.374], [5.132, 10.328, 5.929], [8.345, 4.988, 12.622], [1.743, 5.409, 5.729], [5.978, 4.854, 8.171], [5.747, 8.424, 15.347], [0.517, 6.892, 7.536], [3.582, 1.676, 9.336], [4.474, 6.762, 11.761], [0.481, 6.482, 5.962], [0.49, 7.967, 5.176], [2.345, 2.781, 5.244], [3.814, 0.568, 5.384], [5.635, 7.87, 12.117], [9.326, 8.488, 8.981], [8.075, 7.206, 14.324], [2.765, 4.144, 6.099], [6.256, 7.944, 6.604], [7.946, 4.138, 10.216], [9.262, 6.438, 10.366], [8.501, 5.274, 7.841], [4.92, 9.973, 10.667], [6.557, 0.323, 5.266], [7.849, 10.387, 6.197], [6.179, 9.296, 11.539], [2.186, 0.7, 13.451], [1.267, 0.123, 5.072], [1.2, 2.405, 9.596], [5.297, 0.058, 7.555], [2.272, 2.344, 8.415], [1.971, 1.234, 7.285], [5.749, 4.013, 6.78], [7.004, 6.656, 5.986], [8.334, 7.752, 9.985], [9.487, 1.766, 23.196], [2.557, 1.759, 16.608], [6.738, 3.505, 20.022], [7.845, 5.204, 19.309], [9.512, 0.188, 19.056], [3.089, 3.515, 23.622], [1.646, 7.014, 22.1], [4.237, 5.264, 23.188], [6.361, 1.403, 15.905], [5.722, 5.257, 18.358], [0.53, 7.751, 14.794], [9.485, 5.266, 23.204], [5.487, 5.264, 21.603], [5.529, 0.013, 23.57], [-0.129, 2.045, 19.6], [4.168, 2.739, 19.177], [8.337, 7.017, 23.631], [4.864, 0.177, 16.343], [8.34, 0.022, 23.63], [1.552, 0.764, 19.768], [8.338, 3.514, 23.626], [4.236, 8.761, 23.194], [3.002, 1.066, 18.499], [0.236, 8.759, 21.619], [9.453, 3.898, 19.649], [9.466, 3.614, 16.197], [2.094, 9.522, 18.0], [0.28, 3.517, 23.568], [6.81, -0.118, 20.072], [0.412, 4.917, 17.109], [1.439, 3.449, 19.951], [2.764, 8.762, 21.806], [4.547, 0.074, 19.153], [7.728, 10.234, 15.475], [0.628, 5.214, 19.246], [8.016, 1.767, 21.806], [0.28, 0.016, 23.569], [6.902, 7.016, 22.097], [7.273, 1.209, 17.856], [3.088, 7.014, 23.621], [9.487, 8.765, 23.206], [4.328, 4.906, 19.674], [8.015, 8.768, 21.819], [2.761, 5.264, 21.805], [1.127, 9.126, 16.268], [0.243, 1.765, 21.613], [1.366, 7.043, 19.988], [8.372, 2.052, 15.682], [0.235, 5.269, 21.617], [2.767, 1.763, 21.812], [5.53, 3.521, 23.569], [5.986, 1.646, 19.434], [3.089, 0.012, 23.625], [5.791, 8.669, 19.37], [4.304, 7.112, 19.842], [-0.352, 2.218, 17.571], [7.081, 8.874, 17.784], [6.903, 0.017, 22.102], [1.624, 7.164, 17.015], [8.014, 5.267, 21.816], [5.528, 7.01, 23.565], [9.06, 0.502, 17.063], [6.9, 3.517, 22.097], [2.781, 7.592, 18.67], [4.235, 1.764, 23.201], [9.446, 6.445, 19.096], [5.489, 1.77, 21.618], [6.986, 7.054, 19.979], [0.279, 7.016, 23.578], [5.49, 8.76, 21.612], [1.651, 3.514, 22.096], [1.652, 0.013, 22.098], [9.81, 5.294, 14.817], [7.282, 6.539, 16.772], [2.762, 5.423, 18.633], [4.47, 8.331, 17.611], [9.504, 8.907, 16.738], [0.932, 6.126, 15.57], [3.229, 3.297, 14.236], [2.667, 9.106, 13.098], [0.442, 2.934, 14.769], [4.882, 1.882, 11.71], [5.834, 2.032, 14.11], [9.38, 11.295, 13.915], [1.967, 1.933, 14.856], [8.044, 4.315, 17.487], [4.781, 5.232, 15.333], [7.575, 8.256, 16.04], [9.563, 8.558, 19.449], [6.248, 4.876, 16.506], [5.76, 3.084, 16.795], [3.043, 9.045, 15.431], [1.622, 6.481, 10.285], [7.469, 4.574, 14.972]]}, "run_times": ["melt and quench of 2 cells with the learned potential PET-MAD, 64 runs (166 atoms): 2,967 to 5,848 s each on 4 vCPUs (AMD EPYC, Intel Xeon).", "r²SCAN relaxation, 120 runs (166 atoms): 178 to 1,209 s each on 16 vCPUs (AMD EPYC, Intel Xeon).", "HSE06 single point, 3 runs (166 atoms): 631 to 930 s each on 16 vCPUs (AMD EPYC, Intel Xeon)."]}